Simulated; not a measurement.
{"formula": "CrTa3Se6", "space_group": "P6_322", "property": "plasma frequency and Fermi velocity", "method": {"name": "r²SCAN", "program": "The DFT code and BoltzTraP2 26.3.1", "known_error": "In our tests on 28 metals, its plasma frequencies missed the measured ones by 13% in the median and were mostly too high, most of all in the magnets Fe and FeSn, at 1.7 and 2.6 times the measured."}, "notes": ["BoltzTraP2 interpolated the bands from 654 irreducible k-points. The sums over the Fermi surface are at 300 K, without spin–orbit coupling. The plasma frequency is Drude's, unscreened. All electrons are taken to have one mean free path λ, which isn't calculated. Correlations that make electrons heavier are left out.", "These are the figures of the magnetic order that is given, and can change much with that order.", "The remaining notes are on the crystal's structure and ground state.", "Without a U, r²SCAN can turn an insulating sulfide or selenide with moments into a metal, as r²SCAN did GaV₄S₈ in our tests, though most such metals had no gap in HSE06 either.", "r²SCAN can give a metal moments that are too large, or that the real one lacks, and can choose the wrong order."], "caution": "Some of these results are doubtful; see the notes after them.", "values": {"plasma_frequency_eV": 1.19, "rms_fermi_velocity_1e5_m_per_s": 1.84, "resistivity_times_mean_free_path_1e-16_ohm_m2": 76.0, "lowest_plasma_frequency_eV": 1.12, "highest_plasma_frequency_eV": 1.23, "resistivity_times_mean_free_path_along_best_axis_1e-16_ohm_m2": 74.8, "resistivity_times_mean_free_path_along_worst_axis_1e-16_ohm_m2": 78.4, "spin_polarisation_of_current_percent": 46}, "structure": {"cell": {"a": 6.006, "c": 12.948}, "sites": [["Cr", "2c", "1/3", "2/3", 0.25], ["Ta", "2a", 0, 0, 0], ["Ta", "4f", "1/3", "2/3", 0.5007], ["Se", "12i", 0.0037, 0.3331, 0.8713]], "relaxed_in": "r²SCAN", "starting_structure": "a calculated one from the Materials Project"}, "ground_state": {"method": "r²SCAN", "program": "dft", "energy_above_hull_meV_per_atom": 0, "magnetic_order": "ferromagnetic"}, "notes_on_the_results": {"notes": ["The plasma frequency is 1.23 eV in the ab plane and 1.12 along c, with a root mean square of 1.19.", "The resistivity times λ is 74.8 × 10⁻¹⁶ Ω m² in the ab plane and 78.4 along c, with a harmonic mean of 76.0.", "The mean plasma frequency is 1.02 eV for the majority spin and 0.62 eV for the minority spin, which add in squares. In these sums the two spins have 0.30 and 0.02 states per eV and atom, with root-mean-square velocities of 1.64 and 3.50 × 10⁵ m/s. With one relaxation time, the current's spin polarisation is 46%, in favour of the majority spin.", "In this method it has few carriers, whose number rests on a slight overlap of the bands, so these figures are only rough."]}, "run_times": {"this_property": ["r²SCAN single point with band energies, 8 runs (20 atoms, 256 k-points, spin-polarised): from 61 s (bands at 42 k-points) to 5.1 min (bands at 320 k-points) on 16 vCPUs (AMD EPYC), summing to 26 min.", "BoltzTraP2, band interpolation and Boltzmann transport, 4 runs (20 atoms, 14 bands): from 3 s (240 irreducible k-points) to 5 s (654 irreducible k-points) on 4 vCPUs (AMD EPYC), summing to 16 s.", "Together these used 7.0 vCPU-hours."]}}